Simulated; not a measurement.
{"formula": "ScCuSi", "space_group": "Pnma", "property": "electron–phonon coupling and superconductivity", "method": {"name": "Harmonic phonons and their coupling to the electrons by linear response in r²SCAN, without spin–orbit coupling, and then the isotropic Eliashberg equations, with an assumed μ* of 0.13, the conventional value (arXiv:cond-mat/9604124), which we take at the phonons' root mean square energy", "program": "dft", "known_error": "In our tests on 39 superconductors it gave 0.3 to 5.5 times the measured transition temperature, and typically 1.3 times, on 20 its λ was typically 1.5 times the value inferred from experiment, and a few metals that hardly superconduct, or don't, got transitions of up to 12 K."}, "notes": ["The mesh of phonons stands for a supercell 12 Å wide. The electrons' smearing of 0.4 eV, with which the phonons were calculated, can hide a weak charge-density wave. For the sums over the Fermi surface, the phonons and their coupling were interpolated onto a much denser mesh.", "A transition temperature of zero means that none was found down to 0.1 K."], "values": {"electron_phonon_coupling_lambda": 0.19, "lambda_by_the_element_that_moves": {"Sc": 0.06, "Cu": 0.07, "Si": 0.07}, "three_lowest_branches_share_of_lambda_percent": 18, "most_strongly_coupled_share_of_the_zone_that_gives_half_of_lambda_percent": 28, "superconducting_temperature_K": 0.0, "superconducting_temperature_at_other_mu_star_K": {"0.10": 0, "0.16": 0}, "superconducting_temperature_anisotropic_K": 0.0, "sommerfeld_coefficient_with_phonon_enhancement_mJ_per_K2_per_mol_of_formula_units": 2.5, "states_of_both_spins_at_fermi_level_per_eV_per_atom": 0.3, "plasma_energy_eV": 2.1, "root_mean_square_fermi_speed_1e6_m_per_s": 0.29, "coupling_weighted_logarithmic_mean_phonon_energy_meV": 22, "coupling_weighted_root_mean_square_phonon_energy_meV": 28, "lambda_times_mean_square_phonon_energy_meV2": 150, "phonon_energy_below_which_half_of_lambda_lies_meV": 25, "highest_phonon_energy_meV": 46}, "structure": {"cell": {"a": 6.554, "b": 3.972, "c": 7.164}, "sites": [["Sc", "4c", 0.0066, 0.25, 0.197], ["Cu", "4c", 0.1592, 0.25, 0.5681], ["Si", "4c", 0.2738, 0.25, 0.8938]], "relaxed_in": "r²SCAN", "starting_structure": "a calculated one from the Materials Project"}, "ground_state": {"method": "r²SCAN", "program": "dft", "energy_above_hull_meV_per_atom": 0, "magnetic_order": "none"}, "notes_on_the_results": {"notes": ["With an eighth of the points on the mesh for the Fermi surface, λ comes out 3% higher. The full mesh's density of states is within 3% of the converged one. The phonons' own mesh wasn't refined. At q = (0, 0, 0.5), q = (0, 0.5, 0), q = (0, 0.5, 0.5), q = (0.5, 0, 0.5), q = (0.5, 0.5, 0) and q = (0.5, 0.5, 0.5) in the reciprocal axes of the cell that is given, where a distortion would double the primitive cell, the phonons are merely interpolated, so an instability there could be missed."]}, "run_times": {"this_property": ["r²SCAN single point, 2 runs (12 atoms): 7 s (54 k-points) and 28 s (450 k-points) on 4 vCPUs.", "r²SCAN relaxation (12 atoms, 224 k-points, 2 steps): 21 s on 4 vCPUs (Intel Xeon 6975P-C).", "r²SCAN DFPT electron–phonon coupling with its ground state, Boltzmann resistivity and Eliashberg equations (12 atoms, 324 k-points, 12-point q-mesh, 6,144-point fine k- and q-mesh): 1.8 h on 60 vCPUs (AMD EPYC).", "Together these used 106 vCPU-hours."]}}